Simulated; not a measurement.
{"material": "amorphous SiO₂/largely crystalline HfO₂ with an oxide layer of 75% P and 25% Nb", "family": "dipole layers between amorphous silica and largely crystalline hafnia", "design": {"dopant": "Nb", "codopant": "P", "share": 75}, "added_cations_1e14_per_cm2": {"Nb": 1.81, "P": 5.44}, "method": "Learned potentials made this structure. NEP89 quenched the two films, and PET-MAD relaxed them, and then, with every mass set to 25 u, melted the middle of the stack at 5000 K, held it at 3200 K for 4.5 ps, cooled it to 1400 K in 9 ps and then to 100 K, and relaxed it. r²SCAN at 500 eV (PAW, Γ point, dipole correction) then relaxed it for up to 12 steps, towards 0.12 eV/Å. Atoms tagged 0 stayed where the potentials put them, and those tagged 2 moved as one body. The undoped stacks' and crystalline oxides' values were calculated beforehand in the DFT code, with the same PAW files. A threshold shift is the vacuum step of a blank, which is the same stack with a layer of HfO₂, less this stack's. Each film's order is measured by the strongest Bragg peak of its outermost 12 cations, which is 1 in a perfect crystal. With only that many atoms, even a glass has a sizeable peak by chance. They are mostly atoms that are held during the melt, so either film can be less ordered nearer the layer. A cell counts only if a chain of bonds to oxygen joins the silica to the hafnia. By our own rule, a bond is within 1.25 times the sum of two covalent radii, or 3.1 Å for Ag, Cd, Hg, Tl, Pb, Bi and Po. This test wasn't applied to the blank's cells, or to those of the check against measurements. In trials with P alone, no chain of bonds joined the silica to the hafnia in 3 of 16 cells. The shift of such a cell is that of two separate faces with the oxide between them, and not of a bonded gate stack.", "check_against_measurements": "This method missed its check: for six elements, differences between mean shifts were 0.32 V off, where 0.25 was allowed and predicting no change gives 0.44. That supports a large change's direction, and not its size. The other quantities are unchecked. No measured shift was compared for Nb. No measured shift was compared for P.", "limits": "There is no silicon channel, gate metal or fixed charge, and the layer was put at the interface by hand. The potentials have no explicit long-range electrostatics. PET-MAD's energies favour large dipoles more than r²SCAN's do, so it probably exaggerates differences between layers. The slab's free faces can set its gap. The melt's height is fixed by an assumed volume for each oxide, which the added thickness mostly repeats.", "zero_of_the_shifts": "The blank only adds HfO₂ to HfO₂, which should shift nothing, yet its vacuum step lies 0.26 ± 0.05 V from that of the stack with no layer, for an unknown cause. So the zero of these shifts is unsure by about that much, and those from the blank were mostly more negative than the measured ones.", "threshold_shift_of_all_cells_V": {"mean": -0.595, "standard_error": 0.086, "cells": 114, "mean_from_the_stack_with_no_layer": -0.318}, "r2SCAN": {"vacuum_step_hafnia_less_silica_eV": -0.573, "slab_gap_eV": 3.172, "highest_filled_state_shares": {"O": 0.95, "Si": 0.0, "Hf": 0.05, "P": 0.0, "Nb": 0.0}, "lowest_empty_state_shares": {"O": 0.32, "Si": 0.0, "Hf": 0.02, "P": 0.01, "Nb": 0.65}, "threshold_shift_V": -1.019, "largest_force_left_eV_per_angstrom": 0.049, "dopants": {"Nb": {"effective_coordination_number": 5.04, "oxygen_bond_angstrom": 1.954, "share_of_its_oxygens_on_Si": 0.0, "share_of_its_oxygens_on_Hf": 0.4}, "P": {"effective_coordination_number": 3.93, "oxygen_bond_angstrom": 1.537, "share_of_its_oxygens_on_Si": 0.09, "share_of_its_oxygens_on_Hf": 0.65}}, "strongest_Bragg_peak_of_the_outermost": {"Hf": 1.0, "Si": 0.5}, "fewest_bonds_to_cut_to_part_the_films": 2, "Si_O_Si_bridges": 47, "oxygens_on_one_Si": 2, "O_O_bonds": 0}, "structure_from_the_learned_potentials": {"cell_angstrom": [10.5, 10.5, 30.0], "elements": "O O O Si O O Si O O Si Si Si O O Si Si O Si O Si O Si Si Si O O Si O Si O O O Si Si O O Si O O Si O O Si O O O O O O O O O O Si O Si Si O O Si O O O O O O O O Si O O O O O O O Hf Hf Hf Hf Hf Hf O Hf O Hf O O O O Hf O Hf O O O Hf O O Hf O O O O O O Hf Hf O O O O Hf Hf O O O O O O O O O O Hf O O O O O Hf Hf Hf Hf O Hf O Hf O O O O O Hf O P O O P O O O P O O O O O O Nb O O O P O O O O Nb O P P", "tags": "1001000010000011101111011111001000101000010000101111001100011000011101012112222121111112122211222211221111112121212121112122212122112222121212211111111111111111111111111111", "positions_angstrom": [[10.196, 8.596, 15.227], [1.394, 6.51, 7.332], [8.62, 4.161, 5.074], [0.476, 6.546, 10.907], [8.257, 10.079, 8.614], [5.277, 7.773, 5.546], [3.845, 8.242, 6.114], [9.301, 0.424, 6.512], [5.116, 8.363, 10.046], [4.896, 7.31, 8.824], [1.675, 0.043, 8.7], [8.517, 4.153, 8.202], [9.757, 8.275, 7.246], [2.667, 0.768, 7.663], [8.472, 10.038, 10.237], [7.053, 2.289, 10.947], [5.712, 2.343, 11.867], [6.628, 7.547, 6.4], [4.296, 5.961, 9.516], [2.768, 0.212, 11.702], [4.055, 2.245, 9.822], [7.486, 7.707, 12.202], [4.367, 3.67, 6.117], [4.707, 8.32, 11.629], [10.063, 10.057, 10.634], [9.957, 5.417, 11.477], [8.439, 4.984, 11.122], [0.455, 7.859, 11.888], [2.022, 5.938, 5.949], [6.277, 7.185, 7.967], [8.007, 8.645, 10.981], [3.202, 4.806, 5.982], [3.911, 0.792, 6.652], [8.727, 9.536, 7.163], [6.552, 2.591, 9.419], [3.847, 7.892, 7.718], [0.194, 9.452, 12.004], [3.892, 2.138, 5.694], [4.679, 3.568, 7.706], [0.535, 7.675, 8.052], [0.061, 2.708, 6.243], [8.044, 3.455, 11.527], [7.195, 4.681, 5.744], [7.486, 8.92, 6.332], [1.434, 8.998, 8.296], [0.747, 5.16, 5.232], [5.226, 0.468, 15.718], [3.81, 9.864, 5.871], [10.498, 7.085, 9.459], [7.742, 0.818, 10.927], [6.015, 8.215, 12.569], [3.156, 1.721, 12.147], [7.202, 4.192, 7.282], [10.064, 4.243, 5.894], [7.498, 6.138, 11.795], [3.49, 5.722, 10.931], [5.148, 2.332, 8.635], [7.341, 6.294, 5.683], [0.371, 0.977, 8.498], [4.196, 2.694, 11.377], [2.329, 0.088, 10.158], [2.702, 7.331, 5.36], [9.688, 4.899, 7.345], [8.979, 2.593, 8.319], [5.714, 4.137, 5.266], [1.895, 5.815, 10.733], [3.883, 4.273, 11.536], [8.26, 5.004, 9.525], [9.943, 1.676, 7.367], [3.87, 6.965, 11.892], [5.21, 1.019, 7.648], [3.98, 9.696, 12.007], [9.916, 0.759, 24.926], [7.687, 7.139, 17.784], [8.133, 5.518, 20.128], [1.166, 3.152, 22.91], [2.919, 4.569, 23.391], [1.166, 1.907, 24.498], [8.172, 7.151, 24.501], [0.796, 9.465, 16.936], [6.418, 4.57, 23.39], [8.322, 3.405, 20.722], [4.809, 4.523, 18.933], [9.975, 0.654, 19.729], [8.333, 7.843, 13.636], [3.201, 3.948, 17.715], [6.013, 6.943, 20.163], [8.178, 8.401, 22.918], [6.371, 4.084, 21.262], [1.168, 5.68, 23.111], [9.919, 9.815, 23.404], [1.17, 8.401, 22.918], [1.173, 3.342, 20.623], [6.944, 9.541, 17.774], [9.922, 8.448, 24.88], [2.918, 8.45, 24.874], [8.168, 1.904, 24.496], [2.916, 3.202, 24.866], [7.162, 4.756, 16.814], [6.654, 5.492, 18.777], [9.917, 3.2, 24.871], [4.667, 0.431, 23.107], [9.996, 7.127, 21.255], [9.923, 2.685, 19.584], [6.301, 9.466, 21.326], [2.8, 7.19, 20.604], [4.58, 3.358, 20.69], [8.122, 7.303, 21.098], [4.67, 5.684, 23.103], [7.327, 2.37, 15.693], [6.415, 3.201, 24.862], [2.903, 4.26, 21.305], [2.916, 9.818, 23.4], [4.494, 8.168, 20.799], [2.923, 6.007, 24.919], [2.99, 2.636, 19.308], [8.17, 0.428, 23.112], [10.03, 4.301, 21.372], [1.328, 9.552, 19.021], [4.87, 1.377, 20.432], [2.917, 0.761, 24.922], [10.158, 9.829, 21.223], [1.165, 0.429, 23.113], [4.665, 3.157, 22.907], [6.417, 9.818, 23.399], [1.268, 1.336, 20.546], [6.419, 6.007, 24.918], [9.912, 2.633, 16.126], [8.173, 3.152, 22.91], [8.17, 5.68, 23.107], [6.352, 0.165, 19.751], [2.965, 0.433, 19.632], [4.666, 1.907, 24.492], [4.671, 7.154, 24.497], [9.918, 6.005, 24.923], [9.919, 4.567, 23.395], [8.315, 1.267, 17.682], [1.169, 7.152, 24.502], [2.247, 6.444, 14.545], [6.42, 8.449, 24.871], [5.752, 1.22, 17.89], [4.669, 8.406, 22.915], [6.415, 0.761, 24.92], [1.082, 8.202, 20.705], [3.272, 5.773, 16.81], [0.656, 1.838, 16.523], [8.206, 8.777, 19.663], [4.302, 2.68, 16.563], [0.382, 5.639, 18.078], [0.452, 0.987, 17.836], [2.866, 9.702, 21.274], [1.764, 2.844, 16.69], [2.206, 6.57, 15.994], [0.324, 6.957, 18.785], [4.563, 9.536, 19.342], [8.008, 1.23, 20.395], [7.389, 3.47, 18.864], [9.388, 9.114, 17.583], [9.575, 9.868, 13.146], [8.309, 3.395, 17.179], [1.483, 10.228, 12.539], [0.843, 5.865, 16.581], [1.416, 4.685, 18.787], [9.07, 9.028, 14.342], [3.32, 0.507, 17.48], [0.945, 0.612, 15.616], [9.6, 4.837, 17.853], [8.03, 9.91, 15.073], [7.181, 0.674, 16.334], [2.126, 8.031, 16.553], [8.074, 8.547, 18.136], [4.536, 1.206, 16.889]]}, "structure_after_r2SCAN": {"cell_angstrom": [10.5, 10.5, 30.0], "elements": "O O O Si O O Si O O Si Si Si O O Si Si O Si O Si O Si Si Si O O Si O Si O O O Si Si O O Si O O Si O O Si O O O O O O O O O O Si O Si Si O O Si O O O O O O O O Si O O O O O O O Hf Hf Hf Hf Hf Hf O Hf O Hf O O O O Hf O Hf O O O Hf O O Hf O O O O O O Hf Hf O O O O Hf Hf O O O O O O O O O O Hf O O O O O Hf Hf Hf Hf O Hf O Hf O O O O O Hf O P O O P O O O P O O O O O O Nb O O O P O O O O Nb O P P", "tags": "1001000010000011101111011111001000101000010000101111001100011000011101012112222121111112122211222211221111112121212121112122212122112222121212211111111111111111111111111111", "positions_angstrom": [[9.969, 8.086, 15.2], [1.394, 6.51, 7.332], [8.62, 4.161, 5.074], [0.449, 6.526, 10.906], [8.257, 10.079, 8.614], [5.277, 7.773, 5.546], [3.845, 8.242, 6.114], [9.301, 0.424, 6.512], [5.069, 8.37, 10.045], [4.896, 7.31, 8.824], [1.675, 0.043, 8.7], [8.517, 4.153, 8.202], [9.757, 8.275, 7.246], [2.667, 0.768, 7.663], [8.425, 9.994, 10.24], [7.03, 2.253, 10.948], [5.688, 2.324, 11.862], [6.628, 7.547, 6.4], [4.273, 5.968, 9.512], [2.706, 0.22, 11.718], [4.05, 2.238, 9.815], [7.369, 7.6, 12.07], [4.367, 3.67, 6.117], [4.632, 8.317, 11.622], [9.993, 10.017, 10.699], [9.857, 5.477, 11.5], [8.379, 4.953, 11.102], [0.518, 7.839, 11.874], [2.022, 5.938, 5.949], [6.277, 7.185, 7.967], [7.931, 8.57, 10.895], [3.202, 4.806, 5.982], [3.911, 0.792, 6.652], [8.727, 9.536, 7.163], [6.55, 2.579, 9.418], [3.847, 7.892, 7.718], [0.154, 9.404, 12.049], [3.892, 2.138, 5.694], [4.679, 3.568, 7.706], [0.535, 7.675, 8.052], [0.061, 2.708, 6.243], [8.044, 3.412, 11.501], [7.195, 4.681, 5.744], [7.486, 8.92, 6.332], [1.434, 8.998, 8.296], [0.747, 5.16, 5.232], [4.758, -0.223, 15.622], [3.81, 9.864, 5.871], [10.495, 7.077, 9.453], [7.677, 0.763, 10.934], [5.959, 8.193, 12.536], [3.122, 1.724, 12.141], [7.202, 4.192, 7.282], [10.064, 4.243, 5.894], [7.294, 6.047, 11.634], [3.447, 5.705, 10.915], [5.148, 2.332, 8.635], [7.341, 6.294, 5.683], [0.371, 0.977, 8.498], [4.176, 2.684, 11.373], [2.296, 0.086, 10.168], [2.702, 7.331, 5.36], [9.688, 4.899, 7.345], [8.979, 2.593, 8.319], [5.714, 4.137, 5.266], [1.846, 5.746, 10.717], [3.873, 4.266, 11.517], [8.263, 4.998, 9.508], [9.943, 1.676, 7.367], [3.782, 6.969, 11.871], [5.21, 1.019, 7.648], [3.905, 9.684, 12.019], [9.467, -0.017, 24.859], [7.383, 6.464, 17.738], [7.68, 4.8, 20.069], [0.718, 2.377, 22.843], [2.47, 3.794, 23.325], [0.717, 1.131, 24.431], [7.723, 6.376, 24.434], [0.517, 8.875, 16.898], [5.969, 3.795, 23.324], [7.88, 2.653, 20.639], [4.422, 3.776, 18.883], [9.593, -0.09, 19.655], [8.297, 7.547, 13.433], [2.795, 3.26, 17.69], [5.568, 6.241, 20.044], [7.729, 7.625, 22.852], [5.941, 3.32, 21.198], [0.719, 4.904, 23.044], [9.47, 9.04, 23.337], [0.721, 7.626, 22.851], [0.731, 2.607, 20.577], [6.595, 8.855, 17.629], [9.473, 7.672, 24.814], [2.469, 7.674, 24.807], [7.719, 1.129, 24.429], [2.467, 2.426, 24.8], [6.756, 4.121, 16.714], [6.236, 4.803, 18.69], [9.468, 2.425, 24.805], [4.218, -0.344, 23.041], [9.551, 6.406, 21.183], [9.502, 1.936, 19.532], [5.845, 8.724, 21.255], [2.36, 6.457, 20.522], [4.157, 2.604, 20.635], [7.691, 6.588, 21.011], [4.22, 4.908, 23.036], [6.852, 1.739, 15.582], [5.966, 2.425, 24.795], [2.471, 3.502, 21.241], [2.467, 9.042, 23.334], [4.052, 7.434, 20.724], [2.474, 5.231, 24.853], [2.577, 1.905, 19.236], [7.721, -0.348, 23.045], [9.578, 3.556, 21.302], [0.904, 8.894, 18.98], [4.46, 0.626, 20.365], [2.468, -0.014, 24.856], [9.721, 9.09, 21.148], [0.716, -0.346, 23.046], [4.216, 2.382, 22.841], [5.968, 9.043, 23.333], [0.863, 0.605, 20.489], [5.97, 5.232, 24.852], [9.48, 1.954, 15.998], [7.724, 2.376, 22.843], [7.721, 4.905, 23.041], [5.946, -0.611, 19.663], [2.579, -0.28, 19.594], [4.217, 1.132, 24.425], [4.222, 6.378, 24.431], [9.469, 5.23, 24.857], [9.47, 3.792, 23.329], [7.846, 0.653, 17.565], [0.72, 6.377, 24.436], [1.959, 5.857, 14.561], [5.971, 7.674, 24.805], [5.278, 0.483, 17.814], [4.22, 7.63, 22.849], [5.966, -0.015, 24.854], [0.648, 7.468, 20.631], [2.931, 5.111, 16.824], [0.244, 1.216, 16.44], [7.73, 8.125, 19.598], [3.823, 1.953, 16.511], [-0.005, 4.951, 18.028], [0.032, 0.358, 17.748], [2.443, 8.958, 21.205], [1.304, 2.263, 16.645], [1.884, 5.931, 16.014], [-0.082, 6.261, 18.754], [4.134, 8.799, 19.254], [7.566, 0.499, 20.281], [6.995, 2.799, 18.751], [9.071, 8.488, 17.604], [9.535, 9.638, 13.237], [7.891, 2.747, 17.062], [1.405, 10.262, 12.547], [0.504, 5.22, 16.55], [1.016, 3.999, 18.756], [8.939, 8.671, 14.29], [2.85, -0.242, 17.397], [0.624, 0.018, 15.541], [9.226, 4.144, 17.772], [7.822, 9.439, 15.005], [6.725, 0.053, 16.234], [1.803, 7.375, 16.61], [7.727, 7.89, 18.058], [4.067, 0.479, 16.81]]}, "notes_on_the_results": {"note": "This is one small cell. Its step scatters from cell to cell by 0.6 to 1.2 V, depending on the layer, so only the mean of many is a prediction. A state's shares are as the DFT code divides it among the atoms, and another division would give other shares. In 30 of the 114 cells in the mean, cutting 3 bonds or fewer would part the two films. The other 84 have a mean shift of −0.62 ± 0.10 V."}, "run_times": ["melt and quench of 2 cells with the learned potential PET-MAD, 64 runs (172 atoms): 2,128 to 6,033 s each on 4 vCPUs (AMD EPYC, Intel Xeon).", "r²SCAN relaxation, 127 runs (172 atoms): 105 to 955 s each on 16 vCPUs (AMD EPYC, Intel Xeon).", "HSE06 single point, 3 runs (172 atoms): 422 to 523 s each on 16 vCPUs (AMD EPYC, Intel Xeon)."]}